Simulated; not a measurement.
{"formula": "ScMg3Zn4", "space_group": "I4/mmm", "property": "optical response and colour of a metal", "method": {"name": "r²SCAN", "program": "dft", "known_error": "In our tests on 21 metals, its reflectance near 633 nm missed the measured one by 4 percentage points in the median, but by 19 to 28 in copper, TiN and AuAl₂, and in an earlier test by 38 in VN."}, "notes": ["The spectrum is that of independent particles, without local fields or spin–orbit coupling. The free electrons' damping isn't calculated, but taken as 0.1 eV. The transitions between bands are smeared by 0.1 eV, and their lifetimes, which would smooth peaks and dips, are left out.", "A reflectance is a flat surface's at normal incidence, and the colour is that of its mirror reflection in daylight. They and ε are means over polarisations. The film is free-standing and has that mean ε, and the sunlight is AM1.5G. The sphere is far smaller than the wavelength, and a value for a range is a mean over photon energy. The dip is the lowest clear local minimum from 390 to 750 nm, and its place is only rough.", "The lowest plasmon is taken as the first energy at which ε₁ rises through zero with an ε₂ under 2, or under 5 if that zero is sharp. The strongest peak of energy loss can lie far higher. Over 8 eV ε₁ often grazes zero, so the plasmon can be many eV wide, and another zero could have counted. Its energy hasn't been tested against measurement."], "structure": {"cell": {"a": 4.626, "c": 13.106}, "sites": [["Sc", "2a", 0, 0, 0], ["Mg", "2b", 0, 0, 0.5], ["Mg", "4e", 0, 0, 0.2484], ["Zn", "8g", 0, 0.5, 0.1245]], "relaxed_in": "r²SCAN", "starting_structure": "a calculated one from the Alexandria database"}, "values": {"unscreened_plasma_energy_of_free_electrons_eV": 5.87, "least_unscreened_plasma_energy_over_polarisations_eV": 5.8, "polarisation_of_plasmon_and_onset": "none, as they are those of the mean ε", "lowest_plasmon_eV": 12.82, "interband_onset_eV": null, "reflectance_percent": {"450 nm": 61, "550 nm": 67, "633 nm": 71, "650 nm": 71}, "permittivity_at_633_nm": {"ε1": -15, "ε2": 21}, "dip_in_reflectance": {"wavelength_nm": 430, "reflectance_percent": 59}, "interband_ε2": {"0.5 eV": 52, "0.75 eV": 60, "1 eV": 64, "1.25 eV": 38, "1.5 eV": 30, "2 eV": 20, "3 eV": 15, "5 eV": 4.2}, "plasmonic_quality_−ε1/ε2_at_633_nm": 0.71, "colour_CIELAB": {"L*": 86, "a*": 1, "b*": 5, "C*": 5}, "sunlight_absorbed_by_an_opaque_piece_percent": 29, "daylight_through_a_10_nm_film_percent": 22, "width_of_hyperbolic_range_eV": 0.0, "absorption_of_a_small_sphere_in_water_um2_per_um3": {"400 to 700 nm": 14, "700 to 1350 nm": 3.1}, "mean_interband_ε2_from_800_to_2500_nm": 51}, "ground_state": {"method": "r²SCAN", "program": "dft", "energy_above_hull_meV_per_atom": 49, "magnetic_order": "none"}, "notes_on_the_results": {"notes": ["The free electrons' plasma energy is 5.87 eV (5.8 across c and 6.0 along c). With the transitions between bands, the lowest plasmon lies at 12.82 eV, where the mean ε₁ rises through zero and ε₂, with the free electrons' part, is 0.35.", "Up to 8 eV, the mean ε₂ of the transitions between bands has a local peak of 78 at 0.9 eV. It is already over 1 at 0.3 eV, the lowest energy that is looked at, so no onset is given. A clear window, in which it stays under 1 just above the plasmon, is looked for only where the plasmon lies under 5 eV.", "At 633 nm, depending on the polarisation, it reflects 69% across c and 75% along c, a contrast of 6 points.", "The absorption of a small sphere of it in water has no strong, clear peak between 0.5 and 5 eV, but rises to 89 μm² per μm³ by 5 eV. The sphere's plasmon needs ε₁ near −3.5 and a small ε₂."]}, "run_times": {"this_property": ["r²SCAN single point with independent-particle optics (8 atoms, 512 k-points, 93 bands, k·p interpolation between the k-points): 57 s on 4 vCPUs (AMD EPYC)."]}}